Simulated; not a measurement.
{"formula": "Ta2Nb5Al", "space_group": "I4/mmm", "property": "relaxed structure and formation energy", "method": {"name": "r²SCAN", "program": "dft", "known_error": "On alloys and other crystals with few anions or none in our tests, it missed measured formation enthalpies by 0.05 eV per atom and volumes by 1.5% on average. Its competing phases and elements may have used any of our builds. Put on one zero, their energies agreed within 0.13 meV per atom in nine of ten, but about one magnetic run in fifty ended in another state."}, "notes": ["A learned potential took the relaxation's first steps, and DFT finished it. No distortion of lower symmetry was looked for, except any that an order of spins or orbitals brings, so the crystal may be unstable against one.", "The values with spin–orbit coupling rest on a further run, with no atom moved. All the others leave it out.", "The hull is built from a list of measured and predicted phases of these elements, in the same method. Most of those were relaxed by a learned potential and then loosely by DFT, which in a few left the potential's cell as it was.", "In our tests the cohesive energies of 22 transition metals missed by 0.4 eV per atom on average, and a compound carries its elements' errors in proportion.", "The states at the Fermi level are averaged over about 0.1 eV.", "A label such as Nb1 counts that element's sites, in the structure's order.", "The formation energy is relative to bcc Ta, bcc Nb and fcc Al.", "Our list of phases has no other structure of this formula, so none was compared."], "values": {"formation_energy_eV_per_atom": -0.056, "energy_above_hull_meV_per_atom": 79, "cohesive_energy_eV_per_atom": 6.51, "band_gap_eV": 0.0, "states_at_fermi_level_per_eV_per_atom": 1.18, "unenhanced_sommerfeld_coefficient_mJ_per_K2_per_mol_of_atoms": 2.78, "density_g_per_cm3": 9.93, "volume_Å3_per_atom": 17.84, "magnetic_order": "none", "formation_energy_with_spin_orbit_eV_per_atom": -0.059, "band_gap_with_spin_orbit_eV": 0.0, "states_at_fermi_level_with_spin_orbit_per_eV_per_atom": 1.18, "dimensions_of_bonding": 3, "is_polar": false, "nearest_neighbours_Å": {"Ta–Nb": 2.84, "Nb–Al": 2.86, "Nb–Nb": 2.86}, "neighbours": {"Ta": "9 Nb (8 at 2.84 and 1 at 3.29 Å), 1 Al at 3.28 Å and 4 Ta at 3.30 Å", "Nb1": "8 Nb at 2.86 Å, 2 Ta at 3.29 Å and 4 Al at 3.30 Å", "Nb2": "4 Ta at 2.84 Å, 8 Nb (2 at 2.86 and 6 at 3.26 to 3.31 Å) and 2 Al at 2.86 Å", "Al": "12 Nb (8 at 2.86 and 4 at 3.30 Å) and 2 Ta at 3.28 Å"}, "lowest_mixture_of_other_formulas": [{"formula": "TaNb6Al", "space_group": "Pm-3", "share_of_atoms": 0.714, "formation_energy_eV_per_atom": -0.133, "structure_is_from": "Alexandria"}, {"formula": "Ta9Nb5Al2", "space_group": "P1", "share_of_atoms": 0.286, "formation_energy_eV_per_atom": -0.139, "structure_is_from": "our own calculations"}], "energy_above_that_mixture_meV_per_atom": 79}, "structure": {"cell": {"a": 4.662, "c": 13.136}, "sites": [["Ta", "4e", 0, 0, 0.2502], ["Nb", "2a", 0, 0, 0], ["Nb", "8g", 0, 0.5, 0.126], ["Al", "2b", 0, 0, 0.5]], "relaxed_in": "r²SCAN", "before_relaxation": {"source": "a calculated one from the Alexandria database", "space_group": "I4/mmm", "cell": {"a": 4.677, "c": 13.201}, "sites": [["Ta", "4e", 0, 0, 0.25], ["Nb", "2a", 0, 0, 0], ["Nb", "8g", 0, 0.5, 0.126], ["Al", "2b", 0, 0, 0.5]]}}, "notes_on_the_results": {"notes": ["No lower state came from starting with parallel or opposed spins."]}, "run_times": {"relaxation_and_ground_state": ["The learned potential PET-MAD, first guess at the structure, which DFT may not use (8 atoms): 16 s on 4 vCPUs (AMD EPYC).", "r²SCAN single point, 17 runs: from 5 s (8 atoms, 256 k-points, light settings) to 82 s (16 atoms, 128 k-points, spin-polarised, light settings) on 4 vCPUs, summing to 5.6 min.", "r²SCAN relaxation (8 atoms, 256 k-points, 6 steps): 21 s on 4 vCPUs (Intel Xeon).", "r²SCAN single point with band energies (8 atoms, 288 k-points, bands at 153 k-points): 27 s on 4 vCPUs (Intel Xeon).", "r²SCAN single point with density of states (8 atoms, 147 k-points, 1,176-point k-mesh for the density of states): 8 s on 4 vCPUs (AMD EPYC).", "r²SCAN+SOC single point with density of states (8 atoms, 147 k-points, 1,176-point k-mesh for the density of states): 15 s on 16 vCPUs (AMD EPYC).", "Together these used 31 vCPU-minutes."]}}